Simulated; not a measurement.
{"title": "A matched pair for the selective deposition of Ru: Ru(EtCp)₂, with EtSH as the inhibitor, on TiN(100) and on Si₃N₄", "precursor": "Ru(EtCp)₂ [bis(ethylcyclopentadienyl)ruthenium]", "inhibitor": "EtSH [ethanethiol]", "co-reactant": "H₂ [hydrogen]", "series": ["Selective deposition: Ru(EtCp)₂ [bis(ethylcyclopentadienyl)ruthenium], after each inhibitor, on two surfaces. The first is bare TiN(100), and the second is amorphous Si₃N₄ with 4.3 NH₂ and 4.3 NH per nm²"], "method": "Plane-wave PAW DFT, on periodic slabs. Learned potentials quenched any glass and proposed the poses and paths, and r²SCAN+rVV10 refined the lowest, so it gives the structures, bond lengths and charges. The other functionals' energies are single points on those structures, with hybrids only where the slab has a gap. A lower pose or path may exist, and only a few sorts of first reaction were searched. On a layer those were up to three sorts at what is left of the surface, and one attack on the inhibitor.", "known_errors": "Such calculations failed our test of whether they predict a measured selectivity. A kinetic rule, which we fixed beforehand, turned their energies into a call of growth on one surface, on the other, or with no selectivity. It was right for 22 of 50 published cases (44%), where always saying “no selectivity” is right for 25. Of the 25 selective cases it got 6 and had 3 backwards, and it called 9 of the other 25 selective. Where all the functionals agreed it was right for 19 of 38. On 24 further cases it got 11, as does that same guess. This tests the slabs, the energies and that rule together, and says nothing of any one energy's accuracy. The simpler comparisons of rates that are given here weren't tested themselves, and neither they nor the methods' agreement should be read as a forecast of whether or where a film grows. Each surface is one small, ideal patch, which is taken to stay as it is. A rate is that of the most reactive site that was found, however scarce, so a face with few such sites can seem as reactive as one with many. Steps, grain boundaries, dirt, later reactions, the precursor's decomposition in the gas and the growth of nuclei are left out, so a ratio of first steps' rates isn't a film's selectivity. This method's transition states missed our check against measurements: r²SCAN+rVV10 put 18 of 19, mostly of small molecules on silicon and metals, lower against the gas than experiments do, and was off by 0.38 eV on average (76% of their mean size, or 3.7 decades in a rate at 250 °C), and rev-vdW-DF2 by 0.30 eV (59%). A second check judged r²SCAN+rVV10's mean errors by pass marks that we fixed beforehand. Its measurements are mostly of small molecules, and its desorptions mostly of weakly bound ones, near 200 K. The 55 free-energy barriers to desorption from metals were 22% off, mostly too high, which passes, but is no better than guessing one value for all (rev-vdW-DF2 was 30% off, mostly too low, and misses). Without Au and Ag r²SCAN+rVV10's error is 32%, which would miss. The 31 on bare oxides and graphite were 18% off, which passes (rev-vdW-DF2 was 29% off, and misses). The 20 prefactors of desorption were 1.5 decades off, mostly too high, which only just passes, but is no better than guessing one value for all. The 16 free-energy barriers to a first reaction on metals were 26% off, mostly too low, which misses (rev-vdW-DF2 was 26% off, mostly too low, and misses). The 14 free-energy barriers to a layer's decomposition on metals were 51% off, mostly too high, which misses, and is no better than guessing one value for all (rev-vdW-DF2 was 50% off, and misses). The worst was four times too high, in a perfect layer that left its fragments no free site, and 3 more layers gave no value. The 10 chances that a precursor reacts at a collision were 4.2 decades off, too high in 8, which misses, and is no better than guessing one value for all (rev-vdW-DF2 was 4.0 decades off, too high in 8, and misses). About half of those references are our estimates from the dose that saturates a face, whereas the calculation is for its best site. The 12 chances that H₂ or CH₄ reacts at a collision with a metal were 1.6 decades off, too high in 12, which passes (rev-vdW-DF2 was 1.0 decades off, too high in 10, and passes). The 43 full layers' densities were 27% off, which misses. On metals the outcome was right for 42 of 43 molecules that react on heating, and 18 of 27 that leave whole, which misses. Another 5 of its slowest cases hadn't ended. No rate was checked for a precursor of Mo, Ru or Hf, on a native oxide, or for any precursor on a layer. The Si₃N₄ slab isn't in its lowest form. The values here count from the slab as it was prepared, unless they say otherwise.", "definitions": "Energies are electronic ones, in eV, with no zero-point term. A binding energy, a top and a reaction energy count from the surface and the molecule apart, and are negative where they lie lower. A reaction's top is its highest saddle, or what stands in for one, and its products may lie higher still. Its barrier is that top above the whole molecule's bound state, as it's given. No barrier was searched between that state and the gas or a path's start, so the desorption barrier is taken as the binding's size. A reaction's values are those of the site where its path was followed, and its product may lie lower at another. A table of the fastest reaction's rates takes each method's own fastest at each temperature. But on a layer each reaction's way in from the gas was followed too, and gives the top where it's the harder step. A layer's loss counts from the intact layer, with any co-reactant apart. It's that of one of the better-held molecules, so a weaker one may go sooner, and the last ones later. A method that has no value for it is given r²SCAN+rVV10's in the fates. Those and the uptakes are a freshly dosed layer's, before any co-reactant. A star marks what is bound to the surface, and ·H a molecule or ligand that has taken up a hydrogen.", "rates": {"about": "Rates are by transition-state theory, from each named method's energies on r²SCAN+rVV10's structures, with a value for each temperature. The spread is the range of the methods' logarithms. rev-vdW-DF2 and optB88-vdW are close kin, so their agreement shows little. Gases are ideal, with their translation, rigid rotation, symmetry number and spin. Calculated vibrations are r²SCAN+rVV10's harmonic ones, of the whole molecule and of the surface's light atoms that it engages. A small imaginary one counts as real, and any under 50 cm⁻¹ is raised to that. Estimated vibrations come from a rule of ours, which turns a gas's rigid motions into soft vibrations and is fitted to calculated ones, so their prefactors are only typical ones. On 919 calculated states, most of them outside that fit, it misses the free energy's thermal part by 12% on average (about 13-fold in a rate at 280 °C), and by far more with bulky ligands, so it's shifted to match a like calculated state where there is one. For a bulky precursor that is bonded or reacting on an insulator's layer, that shift instead comes from fits of ours to how tightly its structure is held, made on about 4,000 calculated states. With each face left out in turn, they miss those states' thermal part by 5% on average (about threefold in a rate at 250 °C). They're less sure in the most crowded states, and at a top that is no saddle. On a conductor's layer the same fits are used, and are less sure, since they were made on insulators. They're corrected there by half of their mean miss on the clean face, for that precursor or else for others. Every site is taken to cover 0.2 nm², to match the calculated one, to ignore its neighbours and to trap each molecule that strikes it while it's empty. Desorption follows from that by detailed balance. “At once” marks a constant over kT/h, about 10¹³ s⁻¹, where this theory fails and no spread is given. A reaction's rate is how fast an unreacted site is converted for good, if that were its only reaction. A product can fall back until its by-product leaves, or until a further step uses it up, which is assumed to take a second. Only the time that a site spends unreacted is counted, so a rate can exceed that step's. A layer's group that leaves as a molecule counts as lost only once it's in the gas. An H atom that splits off an arriving molecule on a metal is assumed not to return. The rate includes the wait for a molecule, so it can't exceed the collisions, and methods that all reach that limit may still differ on the barrier. Tunnelling, other conformers and a weakly bound molecule's free gliding are left out, so the spread isn't the whole error. These are single steps on an ideal face, and not rates of growth.", "celsius": [150, 250, 350], "pressures_Pa": {"precursor": 10, "inhibitor": 100, "co-reactant": 100}}, "surfaces": {"TiN(100)": {"is": "bare TiN(100)", "work_function_eV": {"r²SCAN+rVV10": 2.79}}, "Si₃N₄": {"is": "amorphous Si₃N₄ with 4.3 NH₂ and 4.3 NH per nm²", "note": "This is one patch of 1.2 nm² of one glass, whose sites differ from each other and from other patches'. Its top has tetrahedra that share an edge, which may be unusually reactive.", "slab's_band_edges_from_the_vacuum_eV": {"r²SCAN+rVV10": {"highest_filled": -4.53, "lowest_empty": -0.76}, "HSE06-D3(BJ)": {"highest_filled": -5.15, "lowest_empty": -0.75}}}}, "precursor_on_the_clean_surfaces": {"TiN(100)": {"cell": "1.16 nm², 104 atoms before the gas, 3×3 k-points and 510 eV", "doubts": ["Some of these results are doubtful; see the notes after them."], "whole_molecule": {"held_by": "no bond or hydrogen bond, going by distances", "shortest_distances_Å": {"its C to the face's Ti": 2.78}, "bader_charge_of_the_bound_molecule_e": -0.08, "binding_energy_eV": {"r²SCAN+rVV10": -1.09, "rev-vdW-DF2": -0.86, "optB88-vdW": -1.1, "spread": "0.24 eV (22%)"}, "vibrations": "calculated", "desorption": {"log10_prefactor_per_second_at_250_C": 17.9, "log10_rate_constant_per_second": {"r²SCAN+rVV10": [5.9, 8.2, 9.8], "rev-vdW-DF2": [8.6, 10.4, 11.6], "optB88-vdW": [5.8, 8.2, 9.7], "spread": [2.8, 2.2, 1.9]}}}, "fastest_reaction_by_r²SCAN+rVV10_at_250_C": {"equation": "Ru(EtCp)₂ → C₁₄H₁₇Ru* + H*, by C–H scission, on the face's metal atoms", "doubts": ["Some of these results are doubtful; see the notes after them."], "sort": "scission of one of its C–H bonds on the face's metal atoms", "lengths_at_its_top_Å": {"C–H, parting": 2.07}, "bader_charge_of_the_gas's_atoms_at_its_end_e": -1.14, "reaction_energy_eV": {"r²SCAN+rVV10": -0.68, "rev-vdW-DF2": -0.2, "optB88-vdW": -0.58, "spread": "0.48 eV (71%)"}, "vibrations": "calculated", "log10_prefactor_per_second_at_250_C": 13.2, "notes_on_the_results": {"doubts": ["By r²SCAN+rVV10 at 250 °C its H could return within a second, so its rate holds only if that H is carried off.", "On its path the molecule comes near its periodic image, so the values include that contact.", "Its reaction energy is that of a lower form of the product, to which no way was calculated."]}}, "other_reactions": [{"equation": "Ru(EtCp)₂ → C₁₄H₁₇Ru* + H*, by C–H scission, with the H going to the face's N", "doubts": ["Some of these results are doubtful; see the notes after them."], "r²SCAN+rVV10": {"reaction_energy_eV": -0.38}, "notes_on_the_results": {"doubts": ["At 250 °C its product mostly falls back.", "On its path the molecule comes near its periodic image, so the values include that contact."]}}, {"equation": "Ru(EtCp)₂ → Ru(EtCp)* + EtCp*", "r²SCAN+rVV10": {"reaction_energy_eV": -1.98}}], "notes_on_the_results": {"doubts": ["The program warned of the electronic state or energy of the bound molecule (density in vacuum)."]}}, "Si₃N₄": {"cell": "1.16 nm², 105 atoms before the gas, 1×1 k-points and 510 eV", "doubts": ["Some of these results are doubtful; see the notes after them."], "whole_molecule": {"held_by": "no bond or hydrogen bond, going by distances", "shortest_distances_Å": {"its H to the face's Si": 2.65}, "bader_charge_of_the_bound_molecule_e": -0.01, "binding_energy_eV": {"r²SCAN+rVV10": -0.91, "rev-vdW-DF2": -0.8, "optB88-vdW": -1.08, "HSE06-D3(BJ)": -1.05, "ωB97M-V": -1.04, "spread": "0.28 eV (31%)"}, "vibrations": "calculated", "desorption": {"log10_prefactor_per_second_at_250_C": 17.6, "log10_rate_constant_per_second": {"r²SCAN+rVV10": [8.0, 9.8, 11.0], "rev-vdW-DF2": [9.3, 10.9, 12.0], "optB88-vdW": [6.0, 8.2, 9.7], "HSE06-D3(BJ)": [6.3, 8.5, 9.9], "ωB97M-V": [6.5, 8.6, 10.0], "spread": [3.3, 2.7, 2.3]}}}, "fastest_reaction_by_r²SCAN+rVV10_at_250_C": {"equation": "N–H* + Ru(EtCp)₂ → N–Ru(EtCp)* + EtCpH", "doubts": ["Some of these results are doubtful; see the notes after them."], "sort": "exchange of its EtCp with the face's N–H", "lengths_at_its_top_Å": {"N–H, parting": 1.43, "H–C, forming": 1.29, "Ru–N, forming": 2.11}, "reaction_energy_with_the_by_product_in_the_gas_eV": {"r²SCAN+rVV10": 1.74, "rev-vdW-DF2": 1.67, "optB88-vdW": 1.47, "HSE06-D3(BJ)": 1.69, "ωB97M-V": 1.82, "spread": "0.35 eV (20%)"}, "desorption_barrier_of_the_by_product_eV": {"r²SCAN+rVV10": 0.66, "rev-vdW-DF2": 0.56, "optB88-vdW": 0.74, "HSE06-D3(BJ)": 0.54, "ωB97M-V": 0.48, "spread": "0.26 eV (39%)"}, "vibrations": "calculated", "log10_prefactor_per_second_at_250_C": 12.3, "notes_on_the_results": {"doubts": ["A stretch of its way has no located saddle, and a higher one may lie there.", "A path with a saddle 0.18 eV lower was passed over, for its poorer product or its other stages."]}}, "notes_on_the_results": {"doubts": ["The bound molecule comes within 2.7 Å of its periodic image, so its energy includes that contact."]}}}, "inhibitor_on_the_clean_surfaces": {"TiN(100)": {"cell": "1.16 nm², 104 atoms before the gas, 3×3 k-points and 510 eV", "whole_molecule": {"held_by": "1 bond between its S and the face's Ti", "shortest_distances_Å": {"its S to the face's Ti": 2.68}, "bader_charge_of_the_bound_molecule_e": -0.02, "binding_energy_eV": {"r²SCAN+rVV10": -0.85, "rev-vdW-DF2": -0.76, "optB88-vdW": -0.85, "spread": "0.09 eV (11%)"}, "vibrations": "calculated", "desorption": {"log10_prefactor_per_second_at_250_C": 16.4, "log10_rate_constant_per_second": {"r²SCAN+rVV10": [7.5, 9.3, 10.4], "rev-vdW-DF2": [8.7, 10.2, 11.2], "optB88-vdW": [7.6, 9.3, 10.4], "spread": [1.2, 0.9, 0.8]}}}, "fastest_reaction_by_r²SCAN+rVV10_at_250_C": {"equation": "EtSH → SEt* + H*, by S–H scission, with the H going to the face's N", "doubts": ["Some of these results are doubtful; see the notes after them."], "sort": "scission of its S–H bond at the face's N", "lengths_at_its_top_Å": {"S–H, parting": 1.55, "H–N, forming": 1.44}, "bader_charge_of_the_gas's_atoms_at_its_end_e": -0.25, "vibrations": "calculated and estimated", "log10_prefactor_per_second_at_250_C": 13.0, "notes_on_the_results": {"doubts": ["By r²SCAN+rVV10 at 250 °C its H could return within a second, so its rate holds only if that H is carried off."]}}, "other_reactions": [{"equation": "EtSH → SEt* + H*, by S–H scission, on the face's metal atoms"}, {"equation": "EtSH → SH* + C₂H₅*", "notes_on_the_results": {"doubts": ["A path with a saddle 0.23 eV lower was passed over, for its poorer product or its other stages."]}}]}, "Si₃N₄": {"cell": "1.16 nm², 105 atoms before the gas, 1×1 k-points and 510 eV", "whole_molecule": {"held_by": "1 hydrogen bond between its H and the face's N and 1 hydrogen bond between its S and the face's H", "shortest_distances_Å": {"its H to the face's N": 2.01, "its S to the face's H": 2.49}, "bader_charge_of_the_bound_molecule_e": -0.04, "binding_energy_eV": {"r²SCAN+rVV10": -0.67, "rev-vdW-DF2": -0.62, "optB88-vdW": -0.74, "HSE06-D3(BJ)": -0.76, "ωB97M-V": -0.64, "spread": "0.14 eV (21%)"}, "vibrations": "calculated", "desorption": {"log10_prefactor_per_second_at_250_C": 16.5, "log10_rate_constant_per_second": {"r²SCAN+rVV10": [9.7, 11.1, 11.9], "rev-vdW-DF2": [10.3, 11.5, 12.3], "optB88-vdW": [8.9, 10.3, 11.3], "HSE06-D3(BJ)": [8.6, 10.1, 11.2], "ωB97M-V": [10.0, 11.3, 12.1], "spread": [1.7, 1.4, 1.1]}}}, "fastest_reaction_by_r²SCAN+rVV10_at_250_C": {"equation": "NH₂* + EtSH → SEt* + NH₃", "sort": "condensation of its S–H with the face's N–H group", "lengths_at_its_top_Å": {"S–H, parting": 2.35, "H–N, forming": 1.03, "Si–S, forming": 2.82}, "desorption_barrier_of_the_by_product_eV": {"r²SCAN+rVV10": 0.52, "rev-vdW-DF2": 0.49, "optB88-vdW": 0.54, "HSE06-D3(BJ)": 0.54, "ωB97M-V": 0.52, "spread": "0.05 eV (10%)"}, "vibrations": "calculated", "log10_prefactor_per_second_at_250_C": 11.8}, "other_reactions": [{"equation": "EtSH → SEt* + H*, by S–H scission, opening one of the face's Si–N bonds", "notes_on_the_results": {"doubts": ["At 250 °C its product mostly falls back."]}}]}}, "inhibitor_layers": {"TiN(100)": {"doubts": ["Some of these results are doubtful; see the notes after them."], "bonds_to_the_face": {"S–Ti": {"for_each_molecule": 1.3, "mean_Å": 2.5}}, "share_of_the_face_hidden_from_above": 0.93, "widest_opening_from_above_Å": 1.2, "widest_opening_with_one_missing_Å": 2.4, "energy_of_adding_the_first_eV": {"r²SCAN+rVV10": -1.4, "rev-vdW-DF2": -1.21, "optB88-vdW": -1.32, "spread": "0.19 eV (14%)"}, "loss_by_heat": {"equation": "2 C₂H₅S* → C₄H₁₀S* + S*", "doubts": ["Some of these results are doubtful; see the notes after them."], "reaction_energy_eV": {"r²SCAN+rVV10": 0.15, "rev-vdW-DF2": 0.21, "optB88-vdW": 0.15, "spread": "0.06 eV (40%)"}, "vibrations": "calculated and estimated", "log10_rate_of_crossing_its_top_per_molecule_per_second": {"r²SCAN+rVV10": [-4.5, -1.1, 1.2], "rev-vdW-DF2": [-3.7, -0.5, 1.7], "optB88-vdW": [-2.7, 0.3, 2.4], "spread": [1.8, 1.4, 1.2]}, "notes_on_the_results": {"doubts": ["Bonds other than its own changed too, and the energies include that.", "In 2 C₂H₅S* → C₄H₁₀S* + S* nothing was followed to the gas. Its products lie where the path ended, which may be far above their lowest places. So the molecule may decompose nearly as fast as it crosses that top.", "The layer is crowded, in that its weakest molecule gains 0.3 eV less than a lone one in r²SCAN+rVV10. Any one molecule's loss can relieve that, so a fast loss may only thin the layer."]}}, "loss_by_H₂": {"equation": "C₂H₅S* + H₂ → EtSH + H*", "doubts": ["An estimate of a top's vibrations is raised by 0.07 eV at 500 K, which is the median excess of the calculated ones in like losses.", "Some of these results are doubtful; see the notes after them."], "reaction_energy_with_the_by_product_in_the_gas_eV": {"r²SCAN+rVV10": 1.62, "rev-vdW-DF2": 1.61, "optB88-vdW": 1.71, "spread": "0.10 eV (6%)"}, "vibrations": "calculated and estimated", "log10_rate_per_molecule_per_second": {"r²SCAN+rVV10": [-10.7, -7.1, -4.6], "rev-vdW-DF2": [-10.5, -7.0, -4.6], "optB88-vdW": [-11.7, -7.9]}, "notes_on_the_results": {"doubts": ["A constrained structure stands in for its transition state, so its rate is rough.", "The layer is crowded, in that its weakest molecule gains 0.3 eV less than a lone one in r²SCAN+rVV10. Any one molecule's loss can relieve that, so a fast loss may only thin the layer."]}}, "notes_on_the_results": {"doubts": ["The program warned of the cell with 10 molecules (density in vacuum)."]}}, "Si₃N₄": {"form": "a layer of C₂H₅S from EtSH, held by S–Si bonds, in place of some of the face's NH₂ (EtSH + NH₂* → C₂H₅S* + NH₃)", "molecules_in_the_cell": 4, "molecules_per_nm2": 3.4, "height_Å": 2.5, "bonds_to_the_face": {"S–Si": {"for_each_molecule": 1.0, "mean_Å": 2.16}}, "share_of_the_face_hidden_from_above": 0.76, "widest_opening_from_above_Å": 2.5, "widest_opening_with_one_missing_Å": 4.9, "face's_protons_left_in_the_cell": {"N–H": 7}, "energy_of_adding_the_first_eV": {"r²SCAN+rVV10": -0.31, "rev-vdW-DF2": -0.34, "optB88-vdW": -0.4, "HSE06-D3(BJ)": -0.48, "ωB97M-V": -0.33, "spread": "0.17 eV (55%)"}, "notes_on_the_results": {"doubts": ["By r²SCAN+rVV10 this form wouldn't be taken up in 100 s at 100 Pa and then stay for a second, between 100 and 300 °C, so the layer may not form."]}}}, "precursor_on_a_full_layer": {"TiN(100)": {"note": "These take the layer as given, though r²SCAN+rVV10 doesn't show it to stay at 350 °C.", "cell": "1.78 nm², with 232 atoms in the slab and its layer, 2×2 k-points and a cutoff of 510 eV", "not_searched": ["The clean face's reaction Ru(EtCp)₂ → Ru(EtCp)* + EtCp* wasn't searched here.", "The clean face's reaction Ru(EtCp)₂ → C₁₄H₁₇Ru* + H*, by C–H scission, with the H going to the face's N wasn't searched here.", "The products of scission of one of its C–H bonds on the face's metal atoms didn't keep their bonds as DFT relaxed them."], "whole_molecule": {"held_by": "no bond or hydrogen bond, going by distances", "shortest_distances_Å": {"its C to an inhibitor's H": 2.63}, "height_of_its_Ru_above_the_undisturbed_layer's_highest_heavy_atom_Å": 3.0, "bader_charge_of_the_bound_molecule_e": 0.0, "binding_energy_eV": {"r²SCAN+rVV10": -0.65, "rev-vdW-DF2": -0.54, "optB88-vdW": -0.8, "spread": "0.26 eV (40%)"}, "vibrations": "estimated", "desorption": {"log10_rate_constant_per_second": {"r²SCAN+rVV10": [11.9, "at once", "at once"], "rev-vdW-DF2": ["at once", "at once", "at once"], "optB88-vdW": [10.1, 11.7, 12.7]}}}, "fastest_reaction_by_r²SCAN+rVV10_at_250_C": {"equation": "[C₂H₅S]* + Ru(EtCp)₂ → EtCp* + [C₂H₅S]Ru(EtCp), where the inhibitor's group is in square brackets", "doubts": ["Its way in between the inhibitors wasn't followed all the way from the gas, and may have a higher point.", "Some of these results are doubtful; see the notes after them."], "sort": "an attack at the S that anchors the inhibitor, with a ligand going to the face's Ti", "reaction_energy_with_the_by_product_in_the_gas_eV": {"r²SCAN+rVV10": 3.8, "rev-vdW-DF2": 3.62, "optB88-vdW": 3.52, "spread": "0.28 eV (7%)"}, "vibrations": "estimated", "notes_on_the_results": {"doubts": ["Its energy rises all the way to its products, with no transition state.", "In the learned potential its products didn't keep the equation's bonds while they lay together on the surface, so only their energy apart is given.", "Other bonds changed too, or an inhibitor was pushed up, and the energies include that."]}}}, "Si₃N₄": "It wasn't calculated, since this layer isn't shown to stay at any of these temperatures, by any of the methods."}, "precursor_on_a_layer_with_one_molecule_missing": {"TiN(100)": {"note": "These take the layer as given, though r²SCAN+rVV10 doesn't show it to stay at 350 °C.", "cell": "1.78 nm², with 224 atoms in the slab and its layer, 2×2 k-points and a cutoff of 510 eV", "not_searched": ["The clean face's reaction Ru(EtCp)₂ → Ru(EtCp)* + EtCp* wasn't searched here.", "The clean face's reaction Ru(EtCp)₂ → C₁₄H₁₇Ru* + H*, by C–H scission, with the H going to the face's N wasn't searched here.", "The products of scission of one of its C–H bonds on the face's metal atoms didn't keep their bonds as DFT relaxed them."], "whole_molecule": {"held_by": "no bond or hydrogen bond, going by distances", "shortest_distances_Å": {"its H to the face's Ti": 2.51}, "height_of_its_Ru_above_the_undisturbed_layer's_highest_heavy_atom_Å": 1.8, "bader_charge_of_the_bound_molecule_e": -0.04, "binding_energy_eV": {"r²SCAN+rVV10": -0.97, "rev-vdW-DF2": -0.85, "optB88-vdW": -1.17, "spread": "0.32 eV (33%)"}, "vibrations": "estimated", "desorption": {"log10_prefactor_per_second_at_250_C": 18.2, "log10_rate_constant_per_second": {"r²SCAN+rVV10": [8.0, 10.0, 11.3], "rev-vdW-DF2": [9.5, 11.2, 12.3], "optB88-vdW": [5.7, 8.1, 9.7], "spread": [3.8, 3.1, 2.6]}}}}, "Si₃N₄": "It wasn't calculated, since this layer isn't shown to stay at any of these temperatures, by any of the methods."}, "comparison": {"about": "These are calculated steps on ideal slabs, and no forecast of whether or where a film grows, even where the methods agree. A rule that we built on such steps called 22 of 50 published cases of selective deposition rightly (44%), where always saying “no selectivity” gets 25. What follows comes from the same states as the rates above. The precursor's uptake is how often an empty site gains it for at least a second. Where the bound molecule stays that long, every collision is assumed to count, less any that a calculated saddle before that state turns back. Otherwise it's the collisions times the chance of its likeliest reaction that leaves its central atom there. It has a range where a product can fall back or carry that atom off, or where the whole molecule, if it ignored its neighbours, would fill most sites but leaves within a second, as the further step that uses that state up takes a second or no time. Where r²SCAN+rVV10 has a by-product leave within that second, its calculated exit is the further step, and gives no range. By our own criterion the inhibitor stays where a lone molecule takes the layer's form within 100 s at 100 Pa, and then can't return to the gas within a second. A form that loses an H to a metal, or an acidic one to a bare metallic nitride's N or a metal's adsorbed O (whose hop to the metal is assumed), stays instead unless it's over 0.2 eV uphill in free energy, with that H adsorbed or gone as H₂ at 0.1 Pa, and always where we lack the H's energy. The layer is then taken to be complete, unless heat removes one of its molecules, or takes one over the top of a scission on a metal (other than a β hydrogen's), within a second, which may only thin it, and the precursor then has no rate. Nor has it where a form that wouldn't last crosses such a top, or loses one of two fragments other than H, sooner than it returns to the gas. Otherwise, where no form stays the surface is taken to be clean, though a few molecules may still break there, and where only another form does, whose layer wasn't calculated, the precursor has no rate. A layer is full by our own cut-off on what a further molecule gains, and a missing molecule's site is as it was before the inhibitor came. Further bonds, cross-links and reactions of a molecule's leftover ligands are left out, and only a few sorts of loss were searched. A form that has given off a by-product is assumed not to return, though on a hydroxylated oxide it might, by taking a neighbouring OH's proton.", "the_inhibitor's_fate": {"TiN(100)": {"r²SCAN+rVV10": ["stays", "stays", "thins or decomposes"], "rev-vdW-DF2": ["stays", "stays", "thins or decomposes"], "optB88-vdW": ["stays", "thins or decomposes", "thins or decomposes"]}, "Si₃N₄": {"r²SCAN+rVV10": ["reacts too slowly to stay", "reacts too slowly to stay", "reacts too slowly to stay"], "rev-vdW-DF2": ["reacts too slowly to stay", "reacts too slowly to stay", "reacts too slowly to stay"], "optB88-vdW": ["reacts too slowly to stay", "reacts too slowly to stay", "reacts too slowly to stay"], "HSE06-D3(BJ)": ["reacts too slowly to stay", "reacts too slowly to stay", "reacts too slowly to stay"], "ωB97M-V": ["reacts too slowly to stay", "reacts too slowly to stay", "reacts too slowly to stay"]}}, "log10_of_the_precursor's_uptake_on_TiN(100)_over_that_on_Si₃N₄": {"without the inhibitor": {"r²SCAN+rVV10": ["16.6 to 21.8", "13.5 to 17.7", "11.4 to 15.0"], "rev-vdW-DF2": ["14.8 to 18.7", "12.1 to 15.2", "10.2 to 12.9"], "optB88-vdW": ["14.2 to 17.1", "11.6 to 13.9", "9.8 to 11.8"], "spread": [4.7, 3.8, 3.2]}}, "at_250_C": {"the inhibitor": "By r²SCAN+rVV10, on TiN(100) the inhibitor stays, and on Si₃N₄ it reacts too slowly to stay. On TiN(100) the layer's form lasts only if the H that it loses is carried off. On TiN(100) heat breaks up a better-held molecule of the layer in very roughly 10^1 s (2 C₂H₅S* → C₄H₁₀S* + S*, +0.2 eV), though its fragments may rejoin. What that leaves can differ from the calculated gap. On TiN(100) one more molecule would still lower the free energy, by about 0.7 eV, so a real layer may be denser, and may block better. By optB88-vdW, on TiN(100) it thins or decomposes.", "without the inhibitor": "By r²SCAN+rVV10, on TiN(100) the precursor is taken up by reacting (Ru(EtCp)₂ → C₁₄H₁₇Ru* + H*, by C–H scission, on the face's metal atoms), at about 10^-3 s⁻¹, or at about 10^1 s⁻¹ if the product of another path (Ru(EtCp)₂ → C₁₄H₁₇Ru* + H*, by C–H scission, with the H going to the face's N), which can fall back, is used up at once. On TiN(100) that holds only if the H that it loses doesn't return. On Si₃N₄ the precursor is taken up by reacting (N–H* + Ru(EtCp)₂ → N–Ru(EtCp)* + EtCpH), at under 10^-10 s⁻¹. On Si₃N₄ part of that reaction's way has no calculated top, so the rate may be too high. On Si₃N₄ that reaction may have an easier way than the one that is given, so the rate may be too low. Its calculated uptake is at least tenfold faster on TiN(100) by all 3 methods."}}}